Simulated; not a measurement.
{"formula": "C20H36Sn2", "space_group": "P-1", "property": "Mössbauer parameters", "of": {"nucleus": "119Sn"}, "method": {"name": "r²SCAN+rVV10", "program": "dft", "known_error": "In our tests its isomer shifts missed 27 measured ones by 0.12 mm/s on average, and its splittings were typically a quarter off, and too large for tin(II)."}, "notes": ["The parameters are for atoms at rest. Velocities are for the γ ray of 23.87 keV. The splitting has the sign of eQVzz, for the excited level's tabulated quadrupole moment Q of −132 mb (Stone, IAEA, INDC(NDS)-0833, 2021).", "The isomer shift is against CaSnO₃ or SnO₂, from the density at the nucleus by a straight line that is fitted to the measured shifts of 27 sites. How well it ranks similar crystals hasn't been tested.", "Spin–orbit coupling is left out, which can move the gradients at and beside Sn. In our tests it moved some heavy elements' by next to nothing, and Bi's in Bi₂Se₃ by over half.", "The remaining notes are on the crystal's structure and ground state.", "In a crystal of molecules, the gap in r²SCAN+rVV10 was typically 35 to 45% narrower than by G₀W₀ in our tests."], "values": {"sites": {"Sn": {"isomer_shift_mm_per_s": 1.33, "quadrupole_splitting_mm_per_s": -0.97, "Vzz_1e21_V_per_m2": 11.4, "asymmetry": 0.4, "Vzz_axis": "towards a neighbouring C"}}}, "structure": {"cell": {"a": 7.002, "b": 8.232, "c": 9.615, "alpha": 78.29, "beta": 77.74, "gamma": 69.81}, "sites": [["Sn", "2i", 0.0302, 0.2458, 0.2989], ["C", "2i", 0.0221, 0.0666, 0.1684], ["C", "2i", 0.034, 0.4651, 0.9359], ["C", "2i", 0.1305, 0.4602, 0.1543], ["C", "2i", 0.176, 0.5704, 0.244], ["C", "2i", 0.2469, 0.1226, 0.449], ["C", "2i", 0.2433, 0.3508, 0.9328], ["C", "2i", 0.2667, 0.6461, 0.5767], ["C", "2i", 0.3053, 0.3517, 0.0595], ["C", "2i", 0.3672, 0.2437, 0.8166], ["C", "2i", 0.4852, 0.736, 0.8995], ["H", "2i", 0.0191, 0.1321, 0.0579], ["H", "2i", 0.0418, 0.6293, 0.3206], ["H", "2i", 0.1138, 0.9756, 0.7951], ["H", "2i", 0.1596, 0.9526, 0.1722], ["H", "2i", 0.1692, 0.0669, 0.5483], ["H", "2i", 0.2247, 0.6764, 0.1746], ["H", "2i", 0.3052, 0.2181, 0.475], ["H", "2i", 0.2822, 0.5197, 0.5493], ["H", "2i", 0.3002, 0.493, 0.3052], ["H", "2i", 0.2695, 0.2001, 0.7675], ["H", "2i", 0.2844, 0.7352, 0.4776], ["H", "2i", 0.3875, 0.6296, 0.6384], ["H", "2i", 0.3773, 0.0185, 0.4053], ["H", "2i", 0.4473, 0.3165, 0.7299], ["H", "2i", 0.3918, 0.8372, 0.9659], ["H", "2i", 0.4004, 0.6423, 0.9121], ["H", "2i", 0.4839, 0.1269, 0.8584], ["H", "2i", 0.5096, 0.2019, 0.2127]], "relaxed_in": "r²SCAN+rVV10", "starting_structure": "a measured one from the Crystallography Open Database"}, "ground_state": {"method": "r²SCAN+rVV10", "program": "dft", "energy_above_hull_meV_per_atom": 126, "magnetic_order": "none"}, "notes_on_the_results": {"notes": ["By Löwdin's projections, Sn's valence shell holds 1.07 s and 1.81 p electrons, of which the p orbital along the axis of Vzz holds 0.55 electrons, and the two across it 0.63 each on average. These counts move charge from anions to cations, so they compare only between sites with like neighbours, and to about 0.03 electron. In our tests an imbalance of under 0.2 electron followed the gradient poorly. In a few test crystals an s electron was worth about +3.6 mm/s of shift, and a p electron −0.4.", "The remaining notes are on the crystal's structure and ground state.", "Its volume ends 7% smaller than in the measured structure from which it began. The calculation leaves out thermal and zero-point expansion."]}, "run_times": {"this_property": ["r²SCAN+rVV10 single point with electric field gradients (58 atoms, 90 k-points): 19 s on 16 vCPUs (AMD EPYC).", "r²SCAN+rVV10 single point (58 atoms, 90 k-points): 34 s on 16 vCPUs (AMD EPYC).", "Together these used 14 vCPU-minutes."]}}